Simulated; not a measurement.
{"formula": "YNiAl", "space_group": "P-62m", "property": "relaxed structure and ground state", "method": {"name": "r²SCAN0", "program": "dft", "in_general": "The crystal is relaxed with density functional theory in a plane-wave PAW code, using r²SCAN0, a hybrid of r²SCAN with a quarter of exact exchange, with spin. DFT starts from a learned potential's guess (PET-MAD or PET-OMat) where that lies near the starting structure, and from the starting structure too where the guess goes far. A few collinear magnetic orders are tried wherever a moment survives, and the relaxation keeps the starting symmetry unless such an order lowers it. All this is at 0 K, for perfectly ordered crystals, without zero-point energy, spin–orbit coupling, a Hubbard U or long-range dispersion forces. Here r²SCAN relaxes each crystal first and searches its magnetic orders. r²SCAN0 then relaxes it again on a coarser k-mesh, and its energy is corrected to the usual mesh by the change that r²SCAN shows between the two. In HSE06, where we tested it, that leaves an error of about 2 meV per atom in an insulator, and up to 20 in a metal. Where both functionals give a crystal no moments and a gap of over 0.15 eV, and r²SCAN shows that the coarser mesh displaces its structure, that is corrected in the same way.", "caveats": ["Elemental Ni's magnetic order and energy are in doubt, since its d orbitals have several states. In our tests in HSE06, a ferromagnet of lower symmetry lay 0.05 eV per atom below the cubic one that was compared."]}, "notes": ["r²SCAN0 began from r²SCAN's result, and ran on a coarser k-mesh. Its energy is corrected to the usual mesh by the change that r²SCAN shows between the two, which in a metal leaves it uncertain by 5 to 20 meV per atom.", "Elemental Ni's magnetic order and energy are in doubt, since its d orbitals have several states. In our tests in HSE06, a ferromagnet of lower symmetry lay 0.05 eV per atom below the cubic one that was compared."], "values": {"volume_Å3_per_atom": 17.98, "density_g_per_cm3": 5.38, "formation_energy_eV_per_atom": -0.547, "band_gap_eV": 0.0, "magnetic_order": "none"}, "structure": {"cell": {"a": 6.967, "c": 3.849}, "sites": [["Y", "3f", 0.4175, 0, 0], ["Ni", "1a", 0, 0, 0], ["Ni", "2d", "1/3", "2/3", 0.5], ["Al", "3g", 0.7698, 0, 0.5]], "relaxed_in": "r²SCAN0", "starting_structure": "a calculated one from the Materials Project", "before_relaxation": {"space_group": "P-62m", "cell": {"a": 6.938, "c": 3.888}, "sites": [["Y", "3f", 0.417, 0, 0], ["Ni", "1a", 0, 0, 0], ["Ni", "2d", "1/3", "2/3", 0.5], ["Al", "3g", 0.7675, 0, 0.5]]}}, "notes_on_the_results": {"notes": ["Relaxed YNiAl: space group P-62m, 9 atoms in the primitive cell, 17.98 Å³ per atom, 5.38 g/cm³", "Neighbours: Y has 5 Ni (4 at 2.84 and 1 at 2.91 Å), 6 Al (2 at 3.12 and 4 at 3.17 Å) and 4 Y at 3.62 Å. Ni1 has 6 Al at 2.51 Å and 3 Y at 2.91 Å. Ni2 has 3 Al at 2.75 Å and 6 Y at 2.84 Å. Al has 4 Ni (2 at 2.51 and 2 at 2.75 Å), 2 Al at 2.78 Å and 6 Y (2 at 3.12 and 4 at 3.17 Å). The shortest Ni–Ni distance is 3.85 Å.", "Formation energy: −0.547 eV per atom, from hcp Y (space group P6_3/mmc, antiferromagnetic in the lowest state that our search found in r²SCAN0, unlike the real metal), fcc Ni (space group Fm-3m, antiferromagnetic in the lowest state that our search found in r²SCAN0, unlike the real metal) and fcc Al (space group Fm-3m).", "Magnetism: no moments. No lower state with moments came from a search in r²SCAN, or from a start with high spins in r²SCAN0.", "r²SCAN had relaxed the crystal to 18.05 Å³ per atom.", "Band gap (r²SCAN0): none, so it is a metal."]}, "run_times": {"this_calculation": ["r²SCAN single point, 7 runs (9 atoms): from 5 s (112 k-points) to 31 s (637 k-points) on 4 vCPUs, summing to 1.8 min.", "r²SCAN relaxation, 2 runs (9 atoms, 5 steps): 35 s (637 k-points) and 37 s (270 k-points) on 4 vCPUs (Intel Xeon).", "r²SCAN0 single point, 3 runs (9 atoms, 112 k-points): from 83 s to 5.9 min (spin-polarised) on 16 vCPUs, summing to 9.6 min.", "r²SCAN0 relaxation (9 atoms, 112 k-points, 5 steps): 4.3 min on 16 vCPUs (AMD EPYC).", "Together these used 3.9 vCPU-hours."]}}